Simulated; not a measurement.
{"formula": "GeAsP", "space_group": "P1", "property": "band gap", "method": {"name": "HSE06, without phonons or spin–orbit coupling, but for the values that name the coupling", "program": "dft", "known_error": "In our tests on 27 semiconductors to which it gave under 1 eV, HSE06 missed the measured gap by 0.2 eV on average."}, "notes": ["HSE06's band edges were sought on its k-mesh, at points where the ground state's bands lie at or near their edges, and where its own levels pointed to a narrower gap. So a place that symmetry doesn't fix is usually taken from those bands, and is only rough.", "Coordinates of k are in the reciprocal axes of the conventional cell."], "values": {"band_gap_eV": 0.68, "gap_type": "indirect", "valence_top_at": "near k = (0.05, 0.23, 0.03)", "conduction_bottom_at": "near k = (0.28, 0.25, 0)", "least_direct_gap_eV": 1.16, "least_direct_gap_at": "near k = (0.25, 0.12, 0)", "band_gap_with_spin_orbit_eV": 0.66}, "structure": {"cell": {"a": 4.988, "b": 5.075, "c": 5.307, "alpha": 89.93, "beta": 89.45, "gamma": 88.81}, "sites": [["Ge", "1a", 0, 0, 0], ["Ge", "1a", 0.3183, 0.1798, 0.3032], ["As", "1a", 0.6552, 0.8126, 0.2636], ["As", "1a", 0.8313, 0.3455, 0.7087], ["P", "1a", 0.1704, 0.6616, 0.738], ["P", "1a", 0.4837, 0.4955, 0.9947]], "relaxed_in": "r²SCAN+rVV10", "starting_structure": "a calculated one from the Alexandria database"}, "ground_state": {"method": "r²SCAN+rVV10", "program": "dft", "energy_above_hull_meV_per_atom": 108, "band_gap_eV": 0.39, "magnetic_order": "none"}, "notes_on_the_results": {"notes": ["At their nearest, the two edges' k-points lie 0.30 Å⁻¹ apart.", "The gap with spin–orbit coupling is HSE06's, less the 0.02 eV that the coupling takes from the gap in r²SCAN on this structure."]}, "run_times": {"this_property": ["HSE06 single point with band energies (6 atoms, 108 k-points, bands at 11 k-points): 23 s on 16 vCPUs (Intel Xeon).", "r²SCAN single point, 2 runs (6 atoms): 10 s (72 k-points) and 25 s (288 k-points) on 4 vCPUs (Intel Xeon).", "r²SCAN single point with band energies (6 atoms, 168 k-points, bands at 456 k-points): 19 s on 16 vCPUs (Intel Xeon).", "r²SCAN single point with band energies, 2 runs (6 atoms, 168 k-points): 19 s (bands at 45 k-points) and 25 s (bands at 75 k-points) on 4 vCPUs (Intel Xeon).", "r²SCAN+SOC single point with band energies (6 atoms, 108 k-points, with a search for the band edges over many further k-points): 25 s on 16 vCPUs (Intel Xeon).", "Together these used 23 vCPU-minutes.", "Of these, the runs added for a study of the band edges with spin–orbit coupling (methods run: r²SCAN, r²SCAN+SOC) used 17 vCPU-minutes.", "A calculation may also rest on runs that weren't added for it."]}}